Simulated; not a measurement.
{"title": "Electromigration barriers: the Al vacancy on Al3Sc(211)", "crystal": {"formula": "Al3Sc", "structure": "L12", "space group": "Pm-3m (221)", "r²SCAN conventional cell's edges in Å, and its angles": [4.087, 4.087, 4.087, 90.0, 90.0, 90.0]}, "face": "An ideal cut, bare and relaxed, with no search for a reconstruction or segregation. It has Al and Sc outermost. Of this plane's 2 ideal cuts it's the lowest in r²SCAN, at the exact composition. Those cuts are all between whole layers. A face with only part of its top layer wasn't among them, and can be lower.", "method": "Plane-wave PAW DFT, in a periodic slab of 96 atoms, 9.2 Å thick, with its lowest layers held, about 15 Å of vacuum and a dipole correction, at the perfect crystal's lattice at 0 K, with no spin–orbit coupling or zero-point energy. The learned potential PET-MAD proposed the starting structures, and gives none of the values. Structures and vibrations are r²SCAN's, without spin, with 0.25 eV of Gaussian smearing and k-points about 0.23 Å⁻¹ apart. Energies are single points on an interpolated mesh that is twice as fine, extrapolated from 0.15 eV of smearing to none, each with a search for lower electronic and magnetic states at 0.23 Å⁻¹. PBEsol and RPBE take those structures, scaled to their own volumes of the crystal. The smooth cutoff's middle is 360 eV in r²SCAN and 360 eV in the others. The vibrations of the saddle of hop 3, the saddle of hop 4, the saddle of hop 5 and the saddle of hop 7 were run separately, in 19 minutes on an H100, and aren't among its listed runs.", "lab_check": "This method missed its lab check. The main method differed from 11 measured barriers of a metal's own adatom, on faces of Al, Cu, Ir, Rh and W, by 22% on average (9 too high), and gave no value for 1 more. Our limit for passing is 20%. Vacancies, formation energies and compounds' faces are unchecked.", "our_tests": "In r²SCAN, on pure metals, larger slabs moved 47 defects' easiest barriers on average by 5% of their mean size (0.29 eV at most, and 8 by over 10%), their formation energies by 10% (0.22 eV, and 22), and 39 activation energies by 4% (0.28 eV, and 7). Denser k-points moved barriers and activation energies by under 1% on average, and δD's prefactor by up to twofold. Compounds' faces weren't tested so. A search can miss a lower form or route. ", "about": "As this defect travels it carries 1 Al atom the other way. A migration barrier is the highest saddle of the lowest route found on which the defect advances without end, over the lowest form that has the same atoms, which needn't lie on that route. How much it carries depends on its number too, so the activation energy adds its formation energy, with atoms taken from or given to the bulk. That is an effective energy at 300 °C, with the chemical potentials that the bulk's single defects set at the exact composition. δD is its number per area in equilibrium, with its vibrations' entropy, times its diffusion coefficient and an atom's volume, on a terrace with no steps or thermal expansion. Neither δD nor the activation energy is given where it forms for under 0.15 eV in this slab, since a face with so cheap a defect wouldn't stay as it was cut. Rates are from classical harmonic transition-state theory, with the forms in equilibrium with each other, and are poor for barriers under about 0.15 eV. All methods use r²SCAN's vibrations of all the free atoms, in which any mode under 1.0 THz counts as that, but for a saddle's unstable one. Diffusion is that of a walk on the listed hops. A hop with no prefactor of its own takes that of r²SCAN's limiting one, and a form with no vibrations of its own takes the entropy of r²SCAN's lowest. The walk's count of parallel paths can be threefold off. The temperatures stand for a working chip, an accelerated test and the hottest step in making its wiring, at zero pressure. The current's force isn't calculated here. Lengths are in Å, volumes in Å³, charges in e and moments in μB. Bader charges are rough, and are left out where the program found their basins unstable.", "search": {"about": "The potential tried hops of near atoms of either element into an empty site, and of two in a chain where one alone fell back. The defect had to stay within about 5 Å across, with at most three further misplaced atoms or empty sites, and no deeper than 1.6 Å. It sought no saddle over 7 eV. r²SCAN screened the likely hops by single points, and refined the lowest routes by climbing-image elastic bands.", "on the potential": {"forms": 19, "elastic bands": 73}, "in r²SCAN": {"single points": 20, "relaxations": 6, "elastic bands": 10}}, "supercell": [[11.5588, -7.0783, 0.0], [11.5588, 7.0783, 0.0], [0.0, 0.0, 24.0]], "top layers of the clean face, in r²SCAN": {"Al": {"mean Bader charge": -0.49}, "Sc": {"mean Bader charge": 1.32}}, "forms, with energies over each method's lowest": [{"form": 1, "energy, eV": {"r²SCAN": 0.0, "PBEsol": 0.0, "RPBE": 0.0}, "in r²SCAN": {"parts": [{"part": "Al vacancy", "site's depth under the top": 0.0, "neighbours": {"Al": "2 at 2.69, 2 at 2.80", "Sc": "2 at 2.97, 1 at 3.00"}, "neighbours in the perfect cell": {"Al": "2 at 2.71, 2 at 2.83", "Sc": "2 at 2.90, 1 at 2.97"}, "neighbours' mean Bader charges": {"Al": -0.49, "Sc": 1.28}}], "structure": {"elements, in order": "Al32Sc8Al39Sc16", "positions": [[13.0036, -2.3595, 6.5], [15.8933, -2.3595, 6.5], [11.5588, -4.7189, 7.3342], [4.3345, 0.0, 8.1684], [1.4448, 0.0, 8.1684], [14.4484, -2.3595, 9.0025], [13.0036, -4.7189, 9.8367], [4.3345, 2.3594, 9.8367], [18.783, -2.3595, 6.5], [10.1139, 4.7188, 6.5], [5.7794, 2.3594, 7.3342], [10.1139, 0.0, 8.1684], [7.2242, 0.0, 8.1684], [8.6691, 4.7188, 9.0025], [7.2242, 2.3594, 9.8367], [10.1139, 2.3594, 9.8367], [13.0036, 4.7188, 6.5], [4.3345, -2.3595, 6.5], [11.5588, 2.3594, 7.3342], [15.8933, 0.0, 8.1684], [13.0036, 0.0, 8.1684], [14.4484, 4.7188, 9.0025], [13.0036, 2.3594, 9.8367], [15.8933, 2.3594, 9.8367], [7.2242, -2.3595, 6.5], [10.1139, -2.3595, 6.5], [17.3381, 2.3594, 7.3342], [21.6727, 0.0, 8.1684], [18.783, 0.0, 8.1684], [8.6691, -2.3595, 9.0025], [18.783, 2.3594, 9.8367], [10.1139, -4.7189, 9.8367], [14.4484, -4.7189, 7.3342], [11.5588, -2.3595, 9.0025], [8.6691, 2.3594, 7.3342], [17.3381, -2.3595, 9.0025], [14.4484, 2.3594, 7.3342], [11.5588, 4.7188, 9.0025], [8.6691, -4.7189, 7.3342], [5.7794, -2.3595, 9.0025], [11.5587, 7.0747, 10.6617], [15.9014, -2.3622, 11.552], [12.9954, -2.3621, 11.552], [14.4487, -4.7192, 12.4129], [1.4595, 0.0166, 13.2705], [4.3199, 0.017, 13.2711], [11.5532, -2.4402, 14.1194], [4.3423, 2.3325, 14.9592], [12.9971, -4.747, 14.9585], [5.7796, -0.0037, 10.6619], [10.1231, 4.7207, 11.5431], [18.7706, -2.3597, 11.5508], [8.6795, 2.3586, 12.4127], [7.2558, 0.0312, 13.2221], [10.1025, 0.0194, 13.2364], [17.3432, -2.4401, 14.1188], [10.1241, 2.3756, 14.9635], [7.2478, 2.376, 14.9451], [8.6926, 0.1924, 15.6741], [11.5616, 0.001, 10.6515], [4.3471, -2.3587, 11.5388], [12.9914, 4.7194, 11.5385], [14.4485, 2.3355, 12.4181], [13.0293, 0.0094, 13.2393], [15.8673, 0.0094, 13.2393], [11.5748, 4.6729, 14.1234], [15.8823, 2.3772, 14.9716], [13.0148, 2.3774, 14.9721], [14.4485, 0.1814, 15.6761], [17.3353, 0.0009, 10.6515], [10.1263, -2.3595, 11.551], [7.2153, -2.3577, 11.5432], [8.6588, -4.7197, 12.4127], [18.7942, 0.0193, 13.2362], [21.6409, 0.0314, 13.222], [5.7632, -2.4055, 14.1242], [10.0904, -4.7026, 14.9449], [18.7727, 2.3749, 14.9632], [20.2045, 0.1923, 15.6744], [2.8897, 0.0065, 10.7483], [11.5592, -4.7448, 12.3212], [14.4481, -2.3475, 14.1097], [11.4884, 7.047, 15.6635], [8.6747, 0.0043, 10.7296], [5.7792, 2.3334, 12.3211], [8.6813, 4.7654, 14.0841], [5.85, -0.0308, 15.6637], [14.4485, 0.0033, 10.7305], [11.5666, 2.3402, 12.329], [14.4482, 4.7434, 14.043], [11.5703, -0.0511, 15.68], [20.2222, 0.0042, 10.7296], [17.3304, 2.34, 12.329], [8.6567, -2.3132, 14.0844], [17.3265, -0.0517, 15.6799]]}}}, {"form": 2, "energy, eV": {"r²SCAN": 0.41, "PBEsol": 0.49, "RPBE": 0.39}, "in r²SCAN": {"parts": [{"part": "Al vacancy", "site's depth under the top": 0.7}]}}, {"form": 3, "energy, eV": {"r²SCAN": 0.57, "PBEsol": 0.69, "RPBE": 0.54}, "in r²SCAN": {"parts": [{"part": "Al vacancy", "site's depth under the top": 1.6}]}}, {"form": 4, "energy, eV": {"r²SCAN": 1.54, "PBEsol": 1.67, "RPBE": 1.43}, "in r²SCAN": {"parts": [{"part": "Al vacancy", "site's depth under the top": 1.6}, {"part": "Al vacancy", "site's depth under the top": 0.0}, {"part": "Al adatom", "height over the top": 0.49, "straight beneath": "no atom", "neighbours": {"Al": "1 at 2.58, 1 at 2.62, 1 at 2.64", "Sc": "1 at 3.04"}}], "the parts' distances from each other": [4.2, 6.22, 4.46]}}, {"form": 5, "energy, eV": {"r²SCAN": 2.19, "PBEsol": 2.27, "RPBE": 1.99}, "in r²SCAN": {"parts": [{"part": "Al vacancy", "site's depth under the top": 0.0}, {"part": "Al vacancy", "site's depth under the top": 1.6}, {"part": "Al adatom", "height over the top": 1.27, "straight beneath": "Al, 4.6 down", "neighbours": {"Al": "1 at 2.60, 1 at 2.62, 1 at 2.74"}}], "the parts' distances from each other": [4.2, 4.84, 4.52]}}], "hops, with energies likewise": [{"hop": 1, "from form": 2, "to form": 1, "moves": ["Al goes 2.5 Å, from Al's site to Al's site"], "saddle, eV": {"r²SCAN": 0.52, "PBEsol": 0.59, "RPBE": 0.5}}, {"hop": 2, "from form": 2, "to form": 2, "moves": ["Al goes 3.09 Å, from Al's site to Al's site"], "saddle, eV": {"r²SCAN": 1.19, "PBEsol": 1.15, "RPBE": 1.07}, "r²SCAN Vineyard prefactor from form 1, THz": 100.0}, {"hop": 3, "from form": 1, "to form": 3, "moves": ["Al goes 2.91 Å, from Al's site to Al's site", "Al goes 2.74 Å, from Al's site to Al's site"], "saddle, eV": {"r²SCAN": 1.25, "PBEsol": 1.36, "RPBE": 1.16}, "r²SCAN Vineyard prefactor from form 1, THz": 64.0}, {"hop": 4, "from form": 4, "to form": 5, "moves": ["Al goes 3.34 Å"], "saddle, eV": {"r²SCAN": 2.35, "PBEsol": 2.37, "RPBE": 2.15}, "r²SCAN Vineyard prefactor from form 1, THz": 170.0}, {"hop": 5, "from form": 3, "to form": 4, "moves": ["Al goes 4.46 Å, from Al's site to off the sites"], "saddle, eV": {"r²SCAN": 2.37, "PBEsol": 2.37, "RPBE": 2.16}, "r²SCAN Vineyard prefactor from form 1, THz": 230.0}, {"hop": 6, "from form": 1, "to form": 5, "moves": ["Al goes 4.52 Å, from Al's site to off the sites"], "saddle, eV": {"r²SCAN": 2.41, "PBEsol": 2.45, "RPBE": 2.22}, "r²SCAN Vineyard prefactor from form 1, THz": 210.0}, {"hop": 7, "from form": 2, "to form": 1, "moves": ["Al goes 5.12 Å, from Al's site to Al's site"], "saddle, eV": {"r²SCAN": 2.5, "PBEsol": 2.5, "RPBE": 2.29}, "r²SCAN Vineyard prefactor from form 1, THz": 88.0}], "directions": {"along [01-1]": {"the hops in one period of r²SCAN's route, each in some orientation and sense": [2, 1, 1], "limiting hop": {"r²SCAN": 2, "PBEsol": 2, "RPBE": 2}, "migration barrier, eV": {"r²SCAN": 1.19, "PBEsol": 1.15, "RPBE": 1.07, "spread": "0.11 eV, or 10% of their mean size"}, "activation energy, with its formation, eV": {"r²SCAN": 1.91, "PBEsol": 1.83, "RPBE": 1.74, "spread": "0.18 eV, or 10% of their mean size"}, "rates": {"r²SCAN unstable mode, i THz": 2.5, "r²SCAN Vineyard prefactor from form 1, in the fixed cell, THz": 100.0, "log10 of the passages over one such saddle each way, per second, over the number of defects in the lowest form": {"100 °C": {"r²SCAN": -2.0, "PBEsol": -1.5, "RPBE": -0.5, "spread": 1.5}, "300 °C": {"r²SCAN": 3.6, "PBEsol": 3.9, "RPBE": 4.6, "spread": 1.0}, "400 °C": {"r²SCAN": 5.1, "PBEsol": 5.4, "RPBE": 6.0, "spread": 0.9}}}, "log10 of the defect's own diffusion coefficient at 300 °C, in cm²/s": {"r²SCAN": -10.9, "PBEsol": -10.6, "RPBE": -9.9}, "log10 of δD, in cm³/s": {"100 °C": {"r²SCAN": -34.4, "PBEsol": -33.3, "RPBE": -32.0, "spread": 2.4}, "300 °C": {"r²SCAN": -25.4, "PBEsol": -24.7, "RPBE": -23.8, "spread": 1.6}, "400 °C": {"r²SCAN": -22.9, "PBEsol": -22.3, "RPBE": -21.5, "spread": 1.4}}, "limiting saddle, in r²SCAN": {"moving atoms": [{"element": "Al", "off the straight line": 0.33, "neighbours": {"Sc": "1 at 2.73, 1 at 2.88", "Al": "1 at 2.82, 2 at 3.12, 2 at 3.23"}, "Bader charge": -0.32}], "structure": {"elements, in order": "Al32Sc8Al39Sc16", "positions": [[13.0036, -2.3595, 6.5], [15.8933, -2.3595, 6.5], [11.5588, -4.7189, 7.3342], [4.3345, 0.0, 8.1684], [1.4448, 0.0, 8.1684], [14.4484, -2.3595, 9.0025], [13.0036, -4.7189, 9.8367], [4.3345, 2.3594, 9.8367], [18.783, -2.3595, 6.5], [10.1139, 4.7188, 6.5], [5.7794, 2.3594, 7.3342], [10.1139, 0.0, 8.1684], [7.2242, 0.0, 8.1684], [8.6691, 4.7188, 9.0025], [7.2242, 2.3594, 9.8367], [10.1139, 2.3594, 9.8367], [13.0036, 4.7188, 6.5], [4.3345, -2.3595, 6.5], [11.5588, 2.3594, 7.3342], [15.8933, 0.0, 8.1684], [13.0036, 0.0, 8.1684], [14.4484, 4.7188, 9.0025], [13.0036, 2.3594, 9.8367], [15.8933, 2.3594, 9.8367], [7.2242, -2.3595, 6.5], [10.1139, -2.3595, 6.5], [17.3381, 2.3594, 7.3342], [21.6727, 0.0, 8.1684], [18.783, 0.0, 8.1684], [8.6691, -2.3595, 9.0025], [18.783, 2.3594, 9.8367], [10.1139, -4.7189, 9.8367], [14.4484, -4.7189, 7.3342], [11.5588, -2.3595, 9.0025], [8.6691, 2.3594, 7.3342], [17.3381, -2.3595, 9.0025], [14.4484, 2.3594, 7.3342], [11.5588, 4.7188, 9.0025], [8.6691, -4.7189, 7.3342], [5.7794, -2.3595, 9.0025], [11.5585, 7.0758, 10.6514], [15.8769, -2.3724, 11.5539], [12.9893, -2.3636, 11.5555], [14.4364, -4.7315, 12.4506], [1.4624, 0.0416, 13.2418], [4.3908, 0.0349, 13.2656], [11.5408, -2.3986, 14.1057], [12.862, -4.6771, 14.9393], [3.0477, 0.4724, 15.6198], [5.7794, -0.0117, 10.6575], [10.1283, 4.7147, 11.5555], [18.7995, -2.3724, 11.5539], [8.6811, 2.3468, 12.4506], [7.168, 0.0349, 13.2656], [10.0963, 0.0416, 13.2418], [17.3382, -2.3895, 13.9749], [10.2556, 2.4012, 14.9393], [5.7793, 2.1166, 15.1227], [8.511, 0.4722, 15.6199], [11.559, -0.0025, 10.6514], [4.3438, -2.3723, 11.5445], [13.0108, 4.7235, 11.5625], [14.4517, 2.3569, 12.4364], [13.0263, 0.0026, 13.2529], [15.8477, -0.0089, 13.2505], [11.5768, 4.6796, 14.1058], [15.8945, 2.3622, 14.9962], [13.0329, 2.3621, 14.9718], [14.4355, 0.1455, 15.6886], [17.3382, -0.0195, 10.655], [10.1068, -2.3548, 11.5625], [7.215, -2.3723, 11.5445], [8.6658, -4.7214, 12.4364], [18.8286, -0.0089, 13.2505], [21.6501, 0.0026, 13.2529], [5.7794, -2.5195, 14.0036], [10.0847, -4.7162, 14.9718], [18.7819, 2.3622, 14.9962], [20.2409, 0.1454, 15.6886], [2.9021, 0.0144, 10.7537], [11.5399, -4.741, 12.3117], [14.4462, -2.3717, 14.1307], [11.5995, 7.0356, 15.6928], [8.6567, 0.0144, 10.7537], [5.7794, 2.3597, 12.2566], [8.6714, 4.7066, 14.1307], [5.7793, -0.5198, 15.8383], [14.4478, 0.0029, 10.7357], [11.5777, 2.3373, 12.3117], [14.4724, 4.8227, 14.1328], [11.5181, -0.0426, 15.6928], [20.2285, 0.0029, 10.7357], [17.3382, 2.2851, 12.3157], [8.6453, -2.2557, 14.1328], [17.3382, -0.0726, 15.6724]]}}}, "across [01-1]": {"the hops in one period of r²SCAN's route, each in some orientation and sense": [6, 4, 5, 3], "limiting hop": {"r²SCAN": 6, "PBEsol": 6, "RPBE": 6}, "migration barrier, eV": {"r²SCAN": 2.41, "PBEsol": 2.45, "RPBE": 2.22, "spread": "0.23 eV, or 10% of their mean size"}, "activation energy, with its formation, eV": {"r²SCAN": 3.13, "PBEsol": 3.13, "RPBE": 2.88, "spread": "0.25 eV, or 8% of their mean size"}, "rates": {"r²SCAN unstable mode, i THz": 2.0, "r²SCAN Vineyard prefactor from form 1, in the fixed cell, THz": 210.0, "log10 of the passages over one such saddle each way, per second, over the number of defects in the lowest form": {"100 °C": {"r²SCAN": -18.2, "PBEsol": -18.7, "RPBE": -15.6, "spread": 3.1}, "300 °C": {"r²SCAN": -6.8, "PBEsol": -7.2, "RPBE": -5.2, "spread": 2.0}, "400 °C": {"r²SCAN": -3.7, "PBEsol": -4.0, "RPBE": -2.3, "spread": 1.7}}}, "log10 of the defect's own diffusion coefficient at 300 °C, in cm²/s": {"r²SCAN": -21.0, "PBEsol": -21.3, "RPBE": -19.3}, "log10 of δD, in cm³/s": {"100 °C": {"r²SCAN": -50.3, "PBEsol": -50.1, "RPBE": -46.8, "spread": 3.5}, "300 °C": {"r²SCAN": -35.5, "PBEsol": -35.4, "RPBE": -33.2, "spread": 2.3}, "400 °C": {"r²SCAN": -31.5, "PBEsol": -31.3, "RPBE": -29.5, "spread": 2.0}}, "limiting saddle, in r²SCAN": {"moving atoms": [{"element": "Al", "off the straight line": 1.19, "neighbours": {"Al": "1 at 2.63, 1 at 3.30", "Sc": "1 at 2.73, 1 at 3.31"}, "Bader charge": -0.49, "moment": 0.34}], "structure": {"elements, in order": "Al32Sc8Al39Sc16", "positions": [[13.0036, -2.3595, 6.5], [15.8933, -2.3595, 6.5], [11.5588, -4.7189, 7.3342], [4.3345, 0.0, 8.1684], [1.4448, 0.0, 8.1684], [14.4484, -2.3595, 9.0025], [13.0036, -4.7189, 9.8367], [4.3345, 2.3594, 9.8367], [18.783, -2.3595, 6.5], [10.1139, 4.7188, 6.5], [5.7794, 2.3594, 7.3342], [10.1139, 0.0, 8.1684], [7.2242, 0.0, 8.1684], [8.6691, 4.7188, 9.0025], [7.2242, 2.3594, 9.8367], [10.1139, 2.3594, 9.8367], [13.0036, 4.7188, 6.5], [4.3345, -2.3595, 6.5], [11.5588, 2.3594, 7.3342], [15.8933, 0.0, 8.1684], [13.0036, 0.0, 8.1684], [14.4484, 4.7188, 9.0025], [13.0036, 2.3594, 9.8367], [15.8933, 2.3594, 9.8367], [7.2242, -2.3595, 6.5], [10.1139, -2.3595, 6.5], [17.3381, 2.3594, 7.3342], [21.6727, 0.0, 8.1684], [18.783, 0.0, 8.1684], [8.6691, -2.3595, 9.0025], [18.783, 2.3594, 9.8367], [10.1139, -4.7189, 9.8367], [14.4484, -4.7189, 7.3342], [11.5588, -2.3595, 9.0025], [8.6691, 2.3594, 7.3342], [17.3381, -2.3595, 9.0025], [14.4484, 2.3594, 7.3342], [11.5588, 4.7188, 9.0025], [8.6691, -4.7189, 7.3342], [5.7794, -2.3595, 9.0025], [11.5496, 7.0729, 10.6676], [15.8978, -2.3636, 11.5514], [12.9882, -2.356, 11.563], [14.4431, -4.7301, 12.4084], [1.4353, 0.0254, 13.2211], [4.3231, 0.0063, 13.1974], [11.5569, -2.442, 14.1283], [4.3191, 2.2557, 14.9374], [13.0036, -4.76, 14.9379], [5.7804, 0.004, 10.6419], [10.1211, 4.7057, 11.5486], [18.7716, -2.3674, 11.5531], [8.6795, 2.3318, 12.4235], [7.24, 0.0109, 13.2056], [10.1011, 0.0057, 13.2391], [17.3391, -2.4722, 14.132], [10.0874, 2.3328, 14.9824], [7.1881, 2.2835, 14.946], [8.6139, 0.0995, 15.66], [11.5678, 0.0024, 10.6638], [4.3506, -2.3613, 11.5206], [12.9924, 4.7137, 11.5123], [14.478, 2.3504, 12.4379], [13.0319, 0.0012, 13.2518], [15.8846, -0.005, 13.2482], [11.5496, 4.6841, 14.0591], [15.9392, 2.3498, 14.955], [13.0139, 2.4445, 15.0833], [14.4451, 0.1814, 15.6805], [17.3371, 0.0012, 10.657], [10.121, -2.3588, 11.5494], [7.2117, -2.3519, 11.5405], [8.6495, -4.7238, 12.42], [18.8025, -0.0156, 13.2406], [21.6423, 0.0095, 13.2322], [3.7284, -2.7482, 16.559], [10.1209, -4.7483, 14.9617], [18.8367, 2.2733, 14.95], [20.2547, 0.1239, 15.6963], [2.8864, 0.0068, 10.7252], [11.5369, -4.7358, 12.3206], [14.4501, -2.3607, 14.1174], [11.5747, 6.9911, 15.6677], [8.6777, 0.0047, 10.7202], [5.776, 2.3358, 12.3072], [8.6655, 4.7181, 14.0901], [5.7378, -0.3008, 15.5986], [14.4528, 0.0127, 10.7488], [11.5851, 2.3398, 12.3669], [14.4363, 4.7698, 13.9996], [11.5616, -0.0511, 15.6913], [20.2187, 0.0018, 10.7298], [17.3481, 2.3504, 12.3668], [8.6529, -2.3458, 14.083], [17.3477, -0.088, 15.7016]]}}}}, "for reference, copper's vacancy on (111), calculated alike": {"migration barrier, eV": {"r²SCAN": 0.74, "PBEsol": 0.75, "RPBE": 0.63}, "activation energy, with its formation, eV": {"r²SCAN": 1.61, "PBEsol": 1.68, "RPBE": 1.35}}, "doubts": ["Some of these results are doubtful; see the notes after them."], "notes_on_the_results": {"doubts": ["The search found other magnetic states, lower by up to 0.07 eV in r²SCAN. Their energies are used, but their structures weren't relaxed again. r²SCAN tends to overstate metals' magnetism."]}, "run_times": ["r²SCAN relaxation of the crystal, and its stresses in each functional, in the DFT code (4 atoms): 18 s on 16 vCPUs (AMD EPYC).", "r²SCAN relaxation of the clean face in the DFT code (24 atoms): 15 s on 16 vCPUs (AMD EPYC).", "r²SCAN relaxation, 2 runs (95 to 96 atoms): 12 to 13 s each on one H100.", "r²SCAN single point, with a search for lower electronic states, in the DFT code, 7 runs (95 to 96 atoms): 25 to 45 s each on one H100.", "PBEsol single point, with a search for lower electronic states, in the DFT code, 4 runs (95 to 96 atoms): 16 to 18 s each on one H100.", "RPBE single point, with a search for lower electronic states, in the DFT code, 7 runs (95 to 96 atoms): 16 to 25 s each on one H100.", "r²SCAN vibrations in the DFT code (96 atoms): 45 s on one H100.", "search for forms and paths on a learned potential, 2 runs (95 atoms): 764 to 1,104 s each on 16 vCPUs (AMD EPYC).", "r²SCAN single points on proposed structures in the DFT code, 3 runs (95 atoms): 96 to 136 s each on 16 vCPUs (AMD EPYC, Intel Xeon).", "r²SCAN single points on proposed structures in the DFT code, 2 runs (95 atoms): 15 s each on one H100.", "r²SCAN relaxation, 5 runs (95 atoms): 28 to 168 s each on 16 vCPUs (AMD EPYC, AMD EPYC 9755, Intel Xeon, Intel Xeon 6975P-C).", "r²SCAN climbing-image elastic band in the DFT code, 8 runs (95 atoms): 143 to 593 s each on 16 vCPUs (AMD EPYC, Intel Xeon, Intel Xeon 6975P-C).", "r²SCAN climbing-image elastic band in the DFT code, 2 runs (95 atoms): 24 to 25 s each on one H100.", "PBEsol single point, with a search for lower electronic states, in the DFT code, 9 runs (95 atoms): 121 to 461 s each on 16 vCPUs (AMD EPYC, Intel Xeon).", "RPBE single point, with a search for lower electronic states, in the DFT code, 6 runs (95 atoms): 230 to 471 s each on 16 vCPUs (AMD EPYC, Intel Xeon).", "r²SCAN single point, with a search for lower electronic states, in the DFT code, 6 runs (95 atoms): 252 to 1,153 s each on 16 vCPUs (AMD EPYC, Intel Xeon).", "r²SCAN vibrations, for some of the atoms, in the DFT code, 8 runs (95 atoms): 62 to 94 s each on one H100."]}